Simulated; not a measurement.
{"material": "amorphous Y₀.₈Ta₀.₂O₁.₇ on Si₃Ge", "family": "amorphous insulators on silicon, germanium and other cubic channels", "design": {"channel": "Si3Ge", "host": "Y", "guest": "Ta", "share": 0.2, "nitrogen": 0}, "what": "one periodic stack of amorphous Y₀.₈Ta₀.₂O₁.₇ and Si₃Ge(001), with two interfaces", "formula": "Ta8Y32Ge24O84Si64", "method": "A stack is periodic, with two abrupt interfaces on Si₃Ge(001), and has no native oxide, interlayer, hydrogen or fixed charge. The insulator has just enough extra anions to take the electrons of the faces' cut bonds. The channel is an unstrained, ordered cell of eight atoms, and not a random alloy. The insulator was melted and quenched between the faces by the learned potential PET-MAD, with every mass set to 25 u, under restraints that keep the channel whole, its back bonds free of anions, the anions apart and the film unpolarised. Then r²SCAN relaxed it for up to about eight steps at one k-point, with the channel's inner planes held, and lined up the two sides by the potentials at their atoms. The insulator's edges are medians over 6 cells of the glass alone, which PET-MAD quenched and r²SCAN relaxed. They are from PBE0 with 1/ε∞ of exact exchange, in one snapshot of PET-MAD's zero-point and 300 K vibrations. The channel's edges are HSE06's at r²SCAN's lattice, with the valence edge raised as spin–orbit coupling raises r²SCAN's. The code is our DFT code, but for the channel's lattice and spin–orbit shift and the glass's ε∞, which are VASP's.", "check_against_measurements": {"summary": "This method failed its check, against internal photoemission from one group on 12 channels and photoemission from seven groups on silicon. Between channels, a change in the insulator's conduction edge over the channel's valence edge was 0.68 eV off (root mean square), where 0.5 was allowed and predicting no change gives 0.70. A change of insulator was 0.69 eV off for electrons, against 0.64, and 0.87 for holes, against 0.92. Without silica, both were about twice as far off as predicting no change. Against internal photoemission, the conduction edges of insulators other than silica lay 0.5 eV too low on silicon, on average, and 0.5 eV too high on germanium. Barriers for holes were 0.7 eV too high on average, and Al₂O₃'s and HfO₂'s on silicon 0.9 to 2.3 eV too high. Nine of the alloy channels weren't compared, SiGe among them. The channel's gap, which the barrier for electrons subtracts, is unchecked, as are the density, the permittivity and the bonds.", "properties": {}}, "caveats": ["The potential feels no long-range field, and it sets where the ions near the interface end up, and so the interface's dipole. Melting eight pairs again in r²SCAN moved their mean barriers by up to 0.7 eV, and the standard errors leave that out.", "A stack has a gap if r²SCAN gives it over 0.3 eV at its one k-point. The others are averaged in, and the mean is unsound if they are the majority.", "By our own rule, a cell is partly crystallised if its cations' strongest Bragg peak is over half a perfect crystal's. Glassy ones have 0.15 to 0.4 of it, and some lie between.", "The hybrid's gaps of these glasses can miss those of real films by about 2 eV either way. Silica's is 9.9 eV against a measured 8.9 (Afanas'ev and Stesmans, 2000)."], "against_photoemission": "This very pair wasn't compared. In the check's Y₂O₃ on Si, the insulator's conduction edge over the channel's valence edge is 0.13 eV below the median of 2 series of measurements (whose values span 0.4 eV), and the barrier for holes is 0.14 eV below the median of 2 series of measurements (whose values span 0.8 eV). This design may miss by another amount.", "this_stack": {"electron_barrier_ev": 1.567, "hole_barrier_ev": 3.356, "r2scan_gap_at_one_k_point_ev": 1.067}, "mean_of_all_stacks": {"electron_barrier_ev": 1.748, "hole_barrier_ev": 3.175, "percent_with_a_gap": 100.0}, "partly_crystallised": false, "strongest_bragg_peak_of_the_cations": 0.322, "mean_atom_of_the_channel_faces": {"bonds_to_insulator_anions": 2.062, "bonds_to_insulator_cations": 0.0, "bonds_along_the_face": 0.0, "share_with_under_four_bonds": 0.0}, "largest_force_left_ev_angstrom": 0.672, "quench_ps": 13.8, "structure_from_learned_potential": {"lattice_angstrom": [[10.99, 0.0, 0.0], [0.0, 10.99, 0.0], [0.0, 0.0, 30.434]], "sites_fractional": [["Si", 0.971, 0.9702, 0.455], ["Si", 0.2731, 0.253, 0.4498], ["Si", 0.0223, 0.502, 0.453], ["Si", 0.229, 0.7194, 0.4521], ["Si", 0.5087, 0.0161, 0.4563], ["Si", 0.7217, 0.2208, 0.4553], ["Si", 0.4748, 0.4628, 0.4609], ["Si", 0.7656, 0.7609, 0.4521], ["Ge", 0.1261, 0.3627, 0.4068], ["Si", 0.3838, 0.122, 0.4052], ["Ge", 0.1182, 0.8662, 0.4086], ["Si", 0.3808, 0.616, 0.4118], ["Ge", 0.6186, 0.3675, 0.4106], ["Si", 0.8701, 0.1192, 0.4106], ["Ge", 0.6202, 0.8724, 0.4103], ["Si", 0.8804, 0.6215, 0.4092], ["Si", 0.9942, 0.2432, 0.3628], ["Ge", 0.2482, 0.9975, 0.3626], ["Si", 0.9967, 0.7449, 0.3608], ["Ge", 0.2516, 0.499, 0.3622], ["Si", 0.5001, 0.2495, 0.3602], ["Ge", 0.7468, 0.9978, 0.3621], ["Si", 0.4973, 0.7457, 0.364], ["Ge", 0.7487, 0.4983, 0.3639], ["Si", 0.1236, 0.1264, 0.316], ["Si", 0.3764, 0.3736, 0.316], ["Si", 0.1236, 0.6264, 0.316], ["Si", 0.3764, 0.8736, 0.316], ["Si", 0.6236, 0.1264, 0.316], ["Si", 0.8764, 0.3736, 0.316], ["Si", 0.6236, 0.6264, 0.316], ["Si", 0.8764, 0.8736, 0.316], ["Si", 0.9986, 0.0014, 0.2718], ["Si", 0.2514, 0.2486, 0.2718], ["Si", 0.9986, 0.5014, 0.2718], ["Si", 0.2514, 0.7486, 0.2718], ["Si", 0.4986, 0.0014, 0.2718], ["Si", 0.7514, 0.2486, 0.2718], ["Si", 0.4986, 0.5014, 0.2718], ["Si", 0.7514, 0.7486, 0.2718], ["Ge", 0.1236, 0.3736, 0.2267], ["Si", 0.3764, 0.1264, 0.2267], ["Ge", 0.1236, 0.8736, 0.2267], ["Si", 0.3764, 0.6264, 0.2267], ["Ge", 0.6236, 0.3736, 0.2267], ["Si", 0.8764, 0.1264, 0.2267], ["Ge", 0.6236, 0.8736, 0.2267], ["Si", 0.8764, 0.6264, 0.2267], ["Si", 0.9986, 0.2486, 0.1806], ["Ge", 0.2514, 0.0014, 0.1806], ["Si", 0.9986, 0.7486, 0.1806], ["Ge", 0.2514, 0.5014, 0.1806], ["Si", 0.4986, 0.2486, 0.1806], ["Ge", 0.7514, 0.0014, 0.1806], ["Si", 0.4986, 0.7486, 0.1806], ["Ge", 0.7514, 0.5014, 0.1806], ["Si", 0.1236, 0.1264, 0.1354], ["Si", 0.3764, 0.3736, 0.1354], ["Si", 0.1236, 0.6264, 0.1354], ["Si", 0.3764, 0.8736, 0.1354], ["Si", 0.6236, 0.1264, 0.1354], ["Si", 0.8764, 0.3736, 0.1354], ["Si", 0.6236, 0.6264, 0.1354], ["Si", 0.8764, 0.8736, 0.1354], ["Si", 0.9978, 0.0091, 0.0897], ["Si", 0.249, 0.2501, 0.0898], ["Si", 0.0011, 0.5011, 0.0909], ["Si", 0.2485, 0.7513, 0.0902], ["Si", 0.4981, 0.005, 0.0917], ["Si", 0.7412, 0.258, 0.089], ["Si", 0.5008, 0.5022, 0.0889], ["Si", 0.7463, 0.7522, 0.0917], ["Ge", 0.1221, 0.3746, 0.0432], ["Si", 0.3856, 0.1368, 0.0452], ["Ge", 0.1232, 0.8808, 0.0435], ["Si", 0.3861, 0.639, 0.0462], ["Ge", 0.6152, 0.3771, 0.0356], ["Si", 0.8766, 0.1462, 0.0457], ["Ge", 0.6097, 0.8695, 0.0466], ["Si", 0.8813, 0.6359, 0.0488], ["Si", 0.973, 0.2844, 0.9946], ["Ge", 0.2723, 0.9997, 0.0001], ["Si", 0.9715, 0.7808, 0.0009], ["Ge", 0.2634, 0.5024, 0.0015], ["Si", 0.461, 0.2717, 0.9874], ["Ge", 0.7549, 0.999, 0.0082], ["Si", 0.4835, 0.7722, 0.9876], ["Ge", 0.7729, 0.5094, 0.9977], ["Y", 0.5161, 0.9903, 0.919], ["O", 0.7851, 0.1698, 0.6498], ["O", 0.116, 0.4116, 0.891], ["O", 0.2858, 0.1339, 0.7583], ["O", 0.9791, 0.2939, 0.5997], ["Y", 0.2275, 0.4911, 0.8419], ["O", 0.7079, 0.4296, 0.6732], ["Y", 0.5268, 0.7998, 0.5826], ["O", 0.215, 0.1803, 0.4909], ["O", 0.6157, 0.1171, 0.4742], ["Y", 0.2181, 0.8085, 0.6258], ["Y", 0.9585, 0.4699, 0.7406], ["O", 0.6326, 0.1599, 0.7451], ["O", 0.0955, 0.3443, 0.7771], ["O", 0.2545, 0.7699, 0.5011], ["O", 0.9205, 0.0226, 0.6025], ["Y", 0.4525, 0.6608, 0.7931], ["O", 0.8078, 0.8214, 0.6189], ["O", 0.4942, 0.5798, 0.7214], ["O", 0.1748, 0.1299, 0.5788], ["O", 0.2968, 0.7793, 0.77], ["O", 0.6468, 0.6967, 0.8598], ["O", 0.8828, 0.505, 0.6152], ["O", 0.363, 0.3443, 0.868], ["O", 0.3803, 0.881, 0.9763], ["O", 0.0208, 0.0923, 0.7249], ["O", 0.3631, 0.3624, 0.4691], ["Y", 0.055, 0.1451, 0.6437], ["Y", 0.3147, 0.0105, 0.8289], ["Y", 0.0079, 0.5569, 0.9181], ["O", 0.3832, 0.6786, 0.6009], ["O", 0.4425, 0.3053, 0.7338], ["O", 0.4923, 0.2012, 0.941], ["Ta", 0.778, 0.9886, 0.6328], ["O", 0.3588, 0.9328, 0.5885], ["O", 0.1287, 0.6075, 0.4646], ["Ta", 0.7708, 0.6418, 0.824], ["O", 0.1134, 0.8404, 0.5654], ["O", 0.8332, 0.1349, 0.7967], ["Y", 0.8298, 0.1653, 0.7229], ["O", 0.0001, 0.7339, 0.9524], ["Y", 0.0919, 0.2777, 0.5389], ["O", 0.7098, 0.3419, 0.5839], ["Y", 0.0192, 0.8116, 0.84], ["O", 0.423, 0.4664, 0.6423], ["Y", 0.9272, 0.8647, 0.5512], ["O", 0.9919, 0.4449, 0.5014], ["O", 0.2027, 0.4307, 0.565], ["Y", 0.2863, 0.7287, 0.9122], ["Y", 0.7514, 0.6363, 0.644], ["O", 0.479, 0.9958, 0.7801], ["Y", 0.7852, 0.8182, 0.918], ["O", 0.9272, 0.9414, 0.8849], ["Y", 0.3397, 0.1174, 0.6206], ["O", 0.2054, 0.2743, 0.6613], ["O", 0.857, 0.6328, 0.7078], ["Y", 0.1823, 0.9735, 0.7285], ["O", 0.6496, 0.5833, 0.7841], ["O", 0.7013, 0.6905, 0.4916], ["O", 0.9239, 0.6721, 0.5398], ["O", 0.9439, 0.3325, 0.6845], ["Ta", 0.817, 0.35, 0.6322], ["O", 0.8343, 0.4771, 0.8321], ["O", 0.6524, 0.6316, 0.5803], ["O", 0.011, 0.2073, 0.951], ["Y", 0.0544, 0.1601, 0.8038], ["Y", 0.5666, 0.5922, 0.9128], ["O", 0.4427, 0.0665, 0.6826], ["Ta", 0.7935, 0.3032, 0.825], ["O", 0.6654, 0.9385, 0.8748], ["O", 0.8619, 0.8794, 0.9891], ["O", 0.7954, 0.9605, 0.6956], ["O", 0.1908, 0.996, 0.6579], ["O", 0.1364, 0.6676, 0.8707], ["Y", 0.6483, 0.0454, 0.8186], ["O", 0.3658, 0.8896, 0.881], ["O", 0.6449, 0.0062, 0.5922], ["Y", 0.2055, 0.245, 0.9147], ["O", 0.1907, 0.5756, 0.9572], ["Y", 0.0959, 0.4514, 0.6344], ["O", 0.5916, 0.8063, 0.9501], ["O", 0.757, 0.2766, 0.5025], ["O", 0.35, 0.3687, 0.9748], ["O", 0.4294, 0.6557, 0.9573], ["Y", 0.7642, 0.5425, 0.5345], ["Ta", 0.192, 0.6628, 0.7408], ["Y", 0.625, 0.1861, 0.5515], ["O", 0.0559, 0.6381, 0.7782], ["O", 0.7498, 0.597, 0.949], ["O", 0.8979, 0.407, 0.9758], ["O", 0.1897, 0.1463, 0.8552], ["Ta", 0.5227, 0.2883, 0.8728], ["O", 0.5223, 0.4864, 0.5107], ["Ta", 0.439, 0.6241, 0.6639], ["O", 0.8846, 0.6823, 0.8734], ["Y", 0.1141, 0.6317, 0.5437], ["O", 0.3916, 0.6117, 0.8614], ["O", 0.4519, 0.2441, 0.5761], ["Y", 0.4071, 0.4386, 0.5715], ["Y", 0.2455, 0.3413, 0.7284], ["O", 0.9339, 0.257, 0.8565], ["O", 0.7229, 0.0423, 0.9527], ["O", 0.7073, 0.1997, 0.8691], ["Y", 0.8678, 0.116, 0.9069], ["O", 0.8017, 0.3473, 0.7615], ["O", 0.5685, 0.7372, 0.6527], ["Y", 0.9023, 0.8074, 0.7268], ["O", 0.2971, 0.5377, 0.7732], ["O", 0.118, 0.9549, 0.8012], ["Ta", 0.4638, 0.1283, 0.7374], ["O", 0.2971, 0.7012, 0.6851], ["O", 0.6025, 0.338, 0.8178], ["Y", 0.61, 0.416, 0.7393], ["O", 0.483, 0.1152, 0.8584], ["O", 0.027, 0.004, 0.5029], ["O", 0.8442, 0.7811, 0.7952], ["O", 0.4368, 0.9762, 0.4998], ["O", 0.2489, 0.0784, 0.9516], ["O", 0.1386, 0.5128, 0.7055], ["O", 0.1239, 0.6332, 0.6142], ["Y", 0.2379, 0.9751, 0.5274], ["O", 0.0945, 0.7963, 0.712], ["O", 0.8632, 0.8686, 0.4723], ["O", 0.5946, 0.4037, 0.9086]]}, "structure_after_r2scan": {"lattice_angstrom": [[10.99, 0.0, 0.0], [0.0, 10.99, 0.0], [0.0, 0.0, 30.434]], "sites_fractional": [["Si", 0.9779, 0.9715, 0.4535], ["Si", 0.2737, 0.253, 0.4474], ["Si", 0.0268, 0.505, 0.4533], ["Si", 0.2316, 0.7227, 0.4514], ["Si", 0.5133, 0.0236, 0.4544], ["Si", 0.725, 0.2305, 0.4535], ["Si", 0.4737, 0.4636, 0.4591], ["Si", 0.7702, 0.7621, 0.4536], ["Ge", 0.1259, 0.3648, 0.4063], ["Si", 0.3854, 0.1233, 0.4035], ["Ge", 0.1206, 0.8663, 0.4075], ["Si", 0.3822, 0.619, 0.4115], ["Ge", 0.6184, 0.3704, 0.4088], ["Si", 0.8748, 0.1234, 0.4112], ["Ge", 0.6221, 0.8717, 0.4116], ["Si", 0.882, 0.6218, 0.41], ["Si", 0.9951, 0.2451, 0.362], ["Ge", 0.2495, 0.998, 0.3617], ["Si", 0.9972, 0.7447, 0.3606], ["Ge", 0.2533, 0.5007, 0.362], ["Si", 0.5008, 0.2509, 0.359], ["Ge", 0.7487, 0.9995, 0.3629], ["Si", 0.499, 0.7471, 0.3635], ["Ge", 0.7505, 0.5006, 0.3632], ["Si", 0.1236, 0.1264, 0.316], ["Si", 0.3764, 0.3736, 0.316], ["Si", 0.1236, 0.6264, 0.316], ["Si", 0.3764, 0.8736, 0.316], ["Si", 0.6236, 0.1264, 0.316], ["Si", 0.8764, 0.3736, 0.316], ["Si", 0.6236, 0.6264, 0.316], ["Si", 0.8764, 0.8736, 0.316], ["Si", 0.9986, 0.0014, 0.2718], ["Si", 0.2514, 0.2486, 0.2718], ["Si", 0.9986, 0.5014, 0.2718], ["Si", 0.2514, 0.7486, 0.2718], ["Si", 0.4986, 0.0014, 0.2718], ["Si", 0.7514, 0.2486, 0.2718], ["Si", 0.4986, 0.5014, 0.2718], ["Si", 0.7514, 0.7486, 0.2718], ["Ge", 0.1236, 0.3736, 0.2267], ["Si", 0.3764, 0.1264, 0.2267], ["Ge", 0.1236, 0.8736, 0.2267], ["Si", 0.3764, 0.6264, 0.2267], ["Ge", 0.6236, 0.3736, 0.2267], ["Si", 0.8764, 0.1264, 0.2267], ["Ge", 0.6236, 0.8736, 0.2267], ["Si", 0.8764, 0.6264, 0.2267], ["Si", 0.9986, 0.2486, 0.1806], ["Ge", 0.2514, 0.0014, 0.1806], ["Si", 0.9986, 0.7486, 0.1806], ["Ge", 0.2514, 0.5014, 0.1806], ["Si", 0.4986, 0.2486, 0.1806], ["Ge", 0.7514, 0.0014, 0.1806], ["Si", 0.4986, 0.7486, 0.1806], ["Ge", 0.7514, 0.5014, 0.1806], ["Si", 0.1236, 0.1264, 0.1354], ["Si", 0.3764, 0.3736, 0.1354], ["Si", 0.1236, 0.6264, 0.1354], ["Si", 0.3764, 0.8736, 0.1354], ["Si", 0.6236, 0.1264, 0.1354], ["Si", 0.8764, 0.3736, 0.1354], ["Si", 0.6236, 0.6264, 0.1354], ["Si", 0.8764, 0.8736, 0.1354], ["Si", 0.0007, 0.006, 0.0894], ["Si", 0.2507, 0.2477, 0.09], ["Si", 0.0013, 0.4998, 0.0915], ["Si", 0.2513, 0.7486, 0.0903], ["Si", 0.5005, 0.0021, 0.0918], ["Si", 0.7421, 0.2566, 0.0889], ["Si", 0.5016, 0.5009, 0.089], ["Si", 0.7471, 0.7515, 0.0916], ["Ge", 0.1231, 0.3734, 0.0443], ["Si", 0.386, 0.1315, 0.0454], ["Ge", 0.1278, 0.8763, 0.043], ["Si", 0.3856, 0.6333, 0.0454], ["Ge", 0.6164, 0.3769, 0.0352], ["Si", 0.8773, 0.143, 0.0459], ["Ge", 0.6097, 0.8659, 0.0455], ["Si", 0.8808, 0.6313, 0.0492], ["Si", 0.9768, 0.2815, 0.9969], ["Ge", 0.2787, 0.991, 0.9997], ["Si", 0.9746, 0.774, 0.0025], ["Ge", 0.2629, 0.4968, 0.0012], ["Si", 0.4625, 0.2672, 0.9889], ["Ge", 0.7568, 0.9957, 0.0086], ["Si", 0.4844, 0.7559, 0.9879], ["Ge", 0.7756, 0.5069, 0.9966], ["Y", 0.5134, 0.9716, 0.9212], ["O", 0.8241, 0.1713, 0.6499], ["O", 0.1163, 0.4027, 0.893], ["O", 0.289, 0.1435, 0.7647], ["O", 0.993, 0.2997, 0.5984], ["Y", 0.222, 0.4762, 0.8416], ["O", 0.7299, 0.4395, 0.6727], ["Y", 0.5541, 0.7887, 0.5856], ["O", 0.2175, 0.1821, 0.4896], ["O", 0.6224, 0.1234, 0.4714], ["Y", 0.2317, 0.8119, 0.6278], ["Y", 0.9508, 0.4833, 0.7381], ["O", 0.6334, 0.1883, 0.7276], ["O", 0.1046, 0.3552, 0.7827], ["O", 0.2618, 0.7736, 0.5], ["O", 0.9347, 0.014, 0.6015], ["Y", 0.443, 0.6581, 0.7964], ["O", 0.7797, 0.8307, 0.6063], ["O", 0.5109, 0.5834, 0.7293], ["O", 0.1875, 0.1357, 0.5781], ["O", 0.3044, 0.7816, 0.7726], ["O", 0.6204, 0.6547, 0.8384], ["O", 0.8879, 0.5057, 0.6074], ["O", 0.3707, 0.3321, 0.8679], ["O", 0.3841, 0.8694, 0.9756], ["O", 0.0347, 0.1049, 0.7243], ["O", 0.3627, 0.3632, 0.4656], ["Y", 0.0622, 0.1493, 0.6426], ["Y", 0.3206, 0.009, 0.8297], ["Y", 0.0024, 0.5503, 0.9174], ["O", 0.4053, 0.6725, 0.6056], ["O", 0.4409, 0.3178, 0.7404], ["O", 0.4982, 0.1971, 0.9426], ["Ta", 0.7876, 0.9943, 0.6303], ["O", 0.3708, 0.9345, 0.5903], ["O", 0.1335, 0.6097, 0.4652], ["Ta", 0.781, 0.6332, 0.8203], ["O", 0.126, 0.8418, 0.5665], ["O", 0.822, 0.1206, 0.7956], ["Y", 0.8383, 0.1582, 0.7237], ["O", 0.9936, 0.7283, 0.9526], ["Y", 0.113, 0.2894, 0.5392], ["O", 0.716, 0.3305, 0.5866], ["Y", 0.0183, 0.8134, 0.8403], ["O", 0.4482, 0.4655, 0.6491], ["Y", 0.9382, 0.867, 0.5488], ["O", 0.9966, 0.4463, 0.5015], ["O", 0.2188, 0.4427, 0.5663], ["Y", 0.2833, 0.7164, 0.9122], ["Y", 0.7708, 0.6395, 0.6414], ["O", 0.4982, 0.0157, 0.7817], ["Y", 0.7951, 0.8152, 0.9233], ["O", 0.9283, 0.9417, 0.8859], ["Y", 0.3476, 0.1218, 0.6212], ["O", 0.2126, 0.2801, 0.6624], ["O", 0.9004, 0.6492, 0.6951], ["Y", 0.1995, 0.99, 0.7265], ["O", 0.751, 0.5648, 0.7647], ["O", 0.7147, 0.6991, 0.4967], ["O", 0.9393, 0.6746, 0.5395], ["O", 0.9596, 0.3514, 0.6826], ["Ta", 0.8322, 0.3514, 0.6305], ["O", 0.8308, 0.4657, 0.8393], ["O", 0.6554, 0.6154, 0.5811], ["O", 0.0226, 0.2065, 0.9536], ["Y", 0.0683, 0.1613, 0.8047], ["Y", 0.5708, 0.5924, 0.9088], ["O", 0.4158, 0.0681, 0.6899], ["Ta", 0.7966, 0.2943, 0.8257], ["O", 0.659, 0.901, 0.8761], ["O", 0.867, 0.8757, 0.9926], ["O", 0.8108, 0.9538, 0.6918], ["O", 0.1931, 0.0002, 0.6556], ["O", 0.1282, 0.6575, 0.8701], ["Y", 0.6595, 0.0268, 0.8259], ["O", 0.3664, 0.8762, 0.8794], ["O", 0.6511, 0.0394, 0.5955], ["Y", 0.213, 0.2403, 0.9176], ["O", 0.1879, 0.5705, 0.9574], ["Y", 0.107, 0.4568, 0.6358], ["O", 0.5954, 0.7891, 0.9507], ["O", 0.7519, 0.2949, 0.5003], ["O", 0.3469, 0.3585, 0.9751], ["O", 0.4316, 0.6431, 0.9544], ["Y", 0.7852, 0.5394, 0.5352], ["Ta", 0.1948, 0.6708, 0.7402], ["Y", 0.6183, 0.1948, 0.5488], ["O", 0.0482, 0.6585, 0.7738], ["O", 0.7575, 0.5892, 0.9461], ["O", 0.8984, 0.3998, 0.9763], ["O", 0.1956, 0.1406, 0.8575], ["Ta", 0.5286, 0.2767, 0.8768], ["O", 0.5159, 0.4906, 0.5092], ["Ta", 0.4585, 0.6232, 0.6696], ["O", 0.8772, 0.6831, 0.8723], ["Y", 0.1306, 0.6384, 0.545], ["O", 0.3817, 0.6007, 0.863], ["O", 0.453, 0.2568, 0.5777], ["Y", 0.4246, 0.4562, 0.5758], ["Y", 0.2453, 0.3505, 0.7311], ["O", 0.939, 0.2416, 0.8552], ["O", 0.728, 0.0249, 0.9512], ["O", 0.7159, 0.1868, 0.8723], ["Y", 0.879, 0.116, 0.9108], ["O", 0.8194, 0.3333, 0.7627], ["O", 0.5895, 0.7326, 0.6566], ["Y", 0.9214, 0.8087, 0.7294], ["O", 0.2918, 0.5423, 0.774], ["O", 0.1198, 0.9546, 0.7999], ["Ta", 0.4692, 0.1432, 0.7397], ["O", 0.313, 0.6989, 0.6875], ["O", 0.6113, 0.3217, 0.8195], ["Y", 0.6274, 0.4084, 0.7354], ["O", 0.491, 0.1006, 0.8635], ["O", 0.038, 0.9997, 0.5014], ["O", 0.8438, 0.7882, 0.7966], ["O", 0.4411, 0.9915, 0.4989], ["O", 0.2579, 0.0665, 0.9502], ["O", 0.1449, 0.5219, 0.7062], ["O", 0.1363, 0.6388, 0.6159], ["Y", 0.2485, 0.9779, 0.5285], ["O", 0.1138, 0.8097, 0.7099], ["O", 0.8676, 0.8733, 0.471], ["O", 0.5946, 0.4029, 0.909]]}, "definitions": "The barrier for holes is the channel's valence edge less the insulator's, and that for electrons is the insulator's conduction edge less the channel's. By our own rule, the glass's valence edge passes over one filled level for every 20 anions, which in oxides usually puts it 0.2 to 0.7 eV under the highest, and with nitrogen can put it further. Its conduction edge passes over up to as many empty levels that are spread over fewer than ten atoms.", "run_times": ["r²SCAN and HSE06 on the channel's crystal in our DFT code (8 atoms): 120 s on 16 vCPUs (Intel Xeon).", "melt, quench and vibrations of the glass with PET-MAD, 6 runs (97 atoms): 1,615 to 3,636 s each on 4 vCPUs (AMD EPYC).", "r²SCAN relaxation of the glass in our DFT code, 6 runs (97 atoms): 122 to 611 s each on 16 vCPUs (AMD EPYC, Intel Xeon).", "levels of the glass in our DFT code, once with HSE06 and twice with dielectric-dependent PBE0, 6 runs (97 atoms): 213 to 469 s each on 16 vCPUs (AMD EPYC, Intel Xeon).", "melt and quench of the insulator on the channel with PET-MAD, 10 runs (212 atoms): 648 to 1,425 s each on 16 vCPUs (AMD EPYC, Intel Xeon).", "r²SCAN relaxation of the stack in our DFT code, 10 runs (212 atoms): 119 to 615 s each on 16 vCPUs (AMD EPYC, Intel Xeon)."]}